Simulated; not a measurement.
{"formula": "CuGa5S8", "space_group": "P-42m", "property": "relaxed structure and formation energy", "method": {"name": "r²SCAN", "program": "dft", "known_error": "On compounds other than oxides and halides in our tests, it missed measured formation enthalpies by 0.06 eV per atom and volumes by 1.6% on average. Its competing phases and elements may have used any of our builds. Put on one zero, their energies agreed within 0.13 meV per atom in nine of ten, but about one magnetic run in fifty ended in another state."}, "notes": ["A learned potential took the relaxation's first steps, and DFT finished it. No distortion of lower symmetry was looked for, except any that an order of spins or orbitals brings, so the crystal may be unstable against one.", "The hull is built from a list of measured and predicted phases of these elements, in the same method. Most of those were relaxed by a learned potential and then loosely by DFT, which in a few left the potential's cell as it was.", "In our tests the cohesive energies of 22 transition metals missed by 0.4 eV per atom on average, and a compound carries its elements' errors in proportion.", "A label such as Ga1 counts that element's sites, in the structure's order.", "The formation energy is relative to fcc Cu, α-Ga and orthorhombic S₈.", "r²SCAN puts Cu's and Ag's filled d levels too high, so such a compound's gap is typically 0.6 to 1.1 eV too narrow, and can close."], "structure": {"cell": {"a": 5.2, "c": 10.667}, "sites": [["Cu", "1a", 0, 0, 0], ["Ga", "1b", 0.5, 0.5, 0.5], ["Ga", "4m", 0, 0.5, 0.2459], ["S", "4n", 0.24, 0.24, 0.3822], ["S", "4n", 0.2547, 0.2547, 0.876]], "relaxed_in": "r²SCAN", "before_relaxation": {"source": "a calculated one, made by putting other elements into a structure from the Materials Project or the Crystallography Open Database and relaxing it with the learned potential PET-OMat", "space_group": "P-42m", "cell": {"a": 5.255, "c": 10.778}, "sites": [["Cu", "1a", 0, 0, 0], ["Ga", "1b", 0.5, 0.5, 0.5], ["Ga", "4m", 0, 0.5, 0.2465], ["S", "4n", 0.2395, 0.2395, 0.3832], ["S", "4n", 0.2538, 0.2538, 0.8754]]}}, "values": {"formation_energy_eV_per_atom": -0.782, "energy_above_hull_meV_per_atom": 6, "cohesive_energy_eV_per_atom": 3.76, "band_gap_eV": 1.39, "gap_is_direct": false, "least_direct_gap_eV": 1.54, "density_g_per_cm3": 3.85, "volume_Å3_per_atom": 20.61, "magnetic_order": "none", "dimensions_of_bonding": 3, "is_polar": false, "nearest_neighbours_Å": {"Ga–S": 2.25, "Cu–S": 2.29}, "neighbours": {"Cu": "4 S at 2.29 Å [CuS₄ tetrahedron]", "Ga1": "4 S at 2.29 Å [GaS₄ tetrahedron]", "Ga2": "4 S (2 at 2.25 and 2 at 2.35 Å) [GaS₄ tetrahedron, angles 103 to 112°]", "S1": "3 Ga (1 at 2.29 and 2 at 2.35 Å)", "S2": "2 Ga at 2.25 Å and 1 Cu at 2.29 Å"}, "shortest_distances_of_other_pairs_Å": {"Ga–Ga": 3.68, "Cu–Ga": 3.69}, "lowest_mixture_of_other_formulas": [{"formula": "Ga2S3", "space_group": "Cc", "share_of_atoms": 0.714, "formation_energy_eV_per_atom": -0.813, "structure_is_from": "the Materials Project"}, {"formula": "CuGaS2", "space_group": "I-42d", "share_of_atoms": 0.286, "formation_energy_eV_per_atom": -0.712, "structure_is_from": "the Materials Project"}], "energy_above_that_mixture_meV_per_atom": 2}, "measured": ["Measured on CuGa5S8 (amorphous): band gap 2.0 eV (film, spray-pyrolysed).", "Measured on CuGa5S8 (amorphous): band gap 2.0 eV (film, spray pyrolysis)."], "notes_on_the_results": {"notes": ["Through its 4 S, Cu shares corners with 8 Ga. Through its 4 S, Ga1 shares corners with 8 Ga (Ga–S–Ga 108°). Through its 4 S, Ga2 shares corners with 2 Cu and 6 Ga (Ga–S–Ga 103 to 109°).", "The crystal lies 6 meV per atom above another structure of this formula, one built by analogy with a form of CuIn₅Te₈, in space group C2. That structure has a formation energy of −0.787 eV per atom and 20.7 Å³ per atom, and is listed with 14 atoms in its primitive cell. On its own mesh of k-points, that structure's gap is 1.2 eV in r²SCAN.", "No moments survive from a start with parallel spins.", "The band gap is indirect, from A to Γ. The least direct gap lies at Γ."]}, "run_times": {"relaxation_and_ground_state": ["The learned potential PET-MAD, first guess at the structure, which DFT may not use (14 atoms): 14 s on 4 vCPUs (AMD EPYC).", "r²SCAN single point, 2 runs (14 atoms): 17 s (36 k-points, spin-polarised) and 20 s (128 k-points) on 4 vCPUs (AMD EPYC).", "r²SCAN relaxation (14 atoms, 36 k-points, 4 steps): 17 s on 4 vCPUs (AMD EPYC).", "r²SCAN single point with band energies, 2 runs (14 atoms, 36 k-points): 15 s (bands at 15 k-points) and 26 s (bands at 43 k-points) on 4 vCPUs (AMD EPYC).", "Together these used 7.3 vCPU-minutes."]}}